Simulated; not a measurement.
{"formula": "Cu2ZnSnS4", "space_group": "I-42m", "property": "surface energy and band edges", "of": {"face": "(1 0 1)", "terminations": ["half a plane of Zn, with S at 0.53 Å beneath it as cut", "half a plane of Zn, with S at 0.53 Å beneath it as cut"]}, "method": {"name": "r²SCAN on a slab, with HSE06 for the band edges that are marked so", "program": "dft", "known_error": "In our tests on ten faces, ionisation energies were on average 0.4 eV off in HSE06 and 0.8 in r²SCAN, and up to 1.1 and 1.7 too low (MgO), and seven faces' affinities 0.3 and 0.4 eV off on average, and up to 0.9 and 1.2; the surface energy is untested."}, "notes": ["The cut leaves half of one plane on each side, and a face that ends in a whole plane can have very different values.", "The cut breaks 6.1 Cu–S (2.30 Å) and 6.1 Zn–S (2.35 Å) bonds per nm², for the two new faces together.", "The slab's two sides end in the same planes, but their atoms may lie differently, so its energy and stress are their means, and any pair of numbers has one for each.", "The slab is bare and stoichiometric. A learned potential (PET-OMat) chose its cut and starting positions, from which r²SCAN relaxed it, with its middle held. A reconstruction may have been missed.", "The remaining notes are on the crystal's structure and ground state.", "The ground state's two gaps alone don't show whether spin–orbit coupling has inverted the bands.", "r²SCAN puts Cu's and Ag's filled d levels too high, so such a compound's gap is typically 0.6 to 1.1 eV too narrow, and can close."], "caution": "Some of these results are doubtful; see the notes after them.", "structure": {"cell": {"a": 5.404, "c": 10.855}, "sites": [["Cu", "4d", 0, 0.5, 0.25], ["Zn", "2a", 0, 0, 0], ["Sn", "2b", 0, 0, 0.5], ["S", "8i", 0.2424, 0.2424, 0.1328]], "relaxed_in": "r²SCAN", "starting_structure": "a calculated one from the Materials Project", "slab": {"atoms": 80, "thickness_A": 24.2, "surface_cell": {"a": 6.64, "b": 10.12, "gamma": 102.8}}}, "values": {"mean_surface_energy_J_per_m2": 0.64, "ionisation_energy_eV": [5.06, 5.1], "electron_affinity_eV": [4.73, 4.76], "ionisation_energy_hse06_eV": [5.66, 5.71], "electron_affinity_hse06_eV": [4.5, 4.55], "mean_tensile_surface_stress_averaged_over_directions_N_per_m": -0.2, "outer_atoms_move_out_from_slab_middle_A": [{"Zn": -1.06}, {"Zn": -1.18}]}, "measured": ["Measured on Cu2ZnSnS4 (I-4): ionisation energy 5.28 eV (single crystal, XPS)."], "ground_state": {"method": "r²SCAN", "program": "dft", "energy_above_hull_meV_per_atom": 5, "magnetic_order": "none"}, "notes_on_the_results": {"notes": ["Relaxing moves Zn atoms by up to 1.3 Å, so the values are of a face that has rearranged, and may no longer end as it was cut.", "The values leave out spin–orbit coupling, which takes the crystal's gap from 0.33 to 0.32 eV, and can move both band edges. If it inverts the bands, the real face may have states that cross the gap.", "Another cut of this face gives 0.7 J/m²."]}, "run_times": {"this_property": ["The learned potential PET-OMat, first guess at the structure, which DFT may not use (8 atoms): 8 s on 4 vCPUs (Intel Xeon).", "The learned potential PET-OMat, screening and relaxations of candidate slabs, 4 runs (at most 128 atoms): from 41 s (1 face) to 5.7 min (13 faces) on 16 vCPUs, summing to 8.7 min.", "r²SCAN relaxation in a fixed cell, 9 runs (cell with vacuum): from 18 s (24 atoms, 25 k-points, 5 steps) to 2.8 min (80 atoms, 12 k-points, 6 steps) on 16 vCPUs (AMD EPYC), summing to 9.2 min.", "r²SCAN single point, 10 runs: from 14 s (8 atoms, 252 k-points) to 2.3 min (8 atoms, 1,512 k-points) on 4 vCPUs (AMD EPYC), summing to 7.6 min.", "r²SCAN single point, 16 runs: from 18 s (48 atoms, 6 k-points, cell with vacuum) to 5.3 min (80 atoms, 54 k-points, cell with vacuum) on 16 vCPUs, summing to 23 min.", "r²SCAN single point with band energies, 3 runs (cell with vacuum): from 37 s (32 atoms, 36 k-points, bands at 28 k-points) to 3.2 min (80 atoms, 18 k-points, bands at 18 k-points) on 16 vCPUs (AMD EPYC), summing to 6.8 min.", "r²SCAN single point with band energies, 2 runs (8 atoms, bands at 1 k-point): 7 s (5×5×5 k-mesh) and 7 s (147 k-points) on 4 vCPUs (AMD EPYC).", "HSE06 single point with band energies (8 atoms, 5×5×5 k-mesh, bands at 1 k-point): 29 s on 16 vCPUs (AMD EPYC).", "HSE06 single point, 4 runs (cell with vacuum): from 3.0 min (24 atoms, 9 k-points) to 1.8 h (48 atoms, 6 k-points) on 16 vCPUs (AMD EPYC), summing to 2.5 h.", "Together these used 54 vCPU-hours.", "These runs were for 5 cuts of its faces together."]}}